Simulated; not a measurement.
{"formula": "SrPtGe3", "space_group": "I4mm", "property": "phonon-limited electrical resistivity", "method": {"name": "Harmonic phonons and their coupling to the electrons by linear response in r²SCAN, without spin–orbit coupling, and then the Boltzmann equation, whose result our own script scales to the converged plasma energy", "program": "dft", "known_error": "In our tests it gave 0.35 to 1.6 times the measured resistivities of 37 compounds, and typically 0.85 times."}, "notes": ["The mesh of phonons stands for a supercell 13 Å wide. The electrons' smearing of 0.4 eV, with which the phonons were calculated, can hide a weak charge-density wave. For the sums over the Fermi surface, the phonons and their coupling were interpolated onto a much denser mesh.", "The resistivity that is given without an axis is the inverse of the conductivity's mean over directions, the mean free path is a mean too, and the plasma energy a root mean square.", "Spin–orbit coupling is left out, which may matter with Pt.", "In our tests on 20 superconductors, λ in r²SCAN was typically 1.5 times the value inferred from experiment."], "structure": {"cell": {"a": 4.504, "c": 10.152}, "sites": [["Sr", "2a", 0, 0, 0], ["Pt", "2a", 0, 0, 0.3534], ["Ge", "2a", 0, 0, 0.5973], ["Ge", "4b", 0, 0.5, 0.244]], "relaxed_in": "r²SCAN", "starting_structure": "a calculated one from the Materials Project"}, "values": {"resistivity_300K_microohm_cm": 22, "resistivity_by_axis_300K_microohm_cm": {"a": 20, "c": 28}, "resistivity_rise_300K_percent_per_K": 0.36, "resistivity_77K_microohm_cm": 3.7, "resistivity_of_8nm_wire_along_best_of_three_axes_300K_microohm_cm": 39, "current_weighted_mean_free_path_300K_nm": 8.7, "drude_lifetime_300K_fs": 9.8, "electronic_thermal_conductivity_by_wiedemann_franz_300K_W_per_m_K": 34, "plasma_energy_eV": 4.8, "plasma_energy_by_axis_eV": {"a": 5.0, "c": 4.2}, "root_mean_square_fermi_speed_1e6_m_per_s": 0.79, "states_of_both_spins_at_fermi_level_per_eV_per_atom": 0.29, "electron_phonon_coupling_lambda": 0.44, "transport_electron_phonon_coupling": 0.43, "phonon_energy_below_which_half_of_the_transport_coupling_lies_meV": 15, "phonon_energy_below_which_half_of_the_resistivity_at_77K_lies_meV": 12}, "ground_state": {"method": "r²SCAN", "program": "dft", "energy_above_hull_meV_per_atom": 0, "magnetic_order": "none"}, "notes_on_the_results": {"notes": ["In μΩ cm, the resistivity is 1207 times the transport coupling, λ_tr, over the square of the plasma energy in eV, times 0.97 for how fully 300 K excites the phonons, and times 1.00 for the rest: the current favours the states that scatter least, and the bands change within kT of the Fermi level. The rise with temperature and the value at 77 K are by Ziman's formula, which at 77 K lay 10 to 80% above the full Boltzmann equation in our tests.", "The wire is a square one along a, the best of three directions at right angles, whose walls scatter every electron diffusely. Wires in other directions may differ: in our two tests on cubic metals, they gave up to 7% more in NiAl, and about twice as much in ReO₃.", "The mean free path isn't scaled to the converged plasma energy, and its convergence with the mesh for the Fermi surface wasn't checked. With an eighth of the points on the mesh for the Fermi surface, the resistivity comes out within 1%, and changes by up to 2% along single directions, and the wire's differs by 5%. The full mesh's density of states is within 3% of the converged one. The phonons' own mesh wasn't refined. At q = (0.5, 0, 0.5) in the reciprocal axes of the cell that is given, where a distortion would double the primitive cell, the phonons are merely interpolated, so an instability there could be missed."]}, "run_times": {"this_property": ["r²SCAN single point, 2 runs (5 atoms): 5 s (75 k-points) and 12 s (864 k-points) on 4 vCPUs (AMD EPYC).", "r²SCAN relaxation (5 atoms, 400 k-points, 2 steps): 13 s on 4 vCPUs (AMD EPYC).", "r²SCAN DFPT electron–phonon coupling with its ground state, Boltzmann resistivity and Eliashberg equations (5 atoms, 432 k-points, 16-point q-mesh, 8,192-point fine k- and q-mesh): 22 min on 60 vCPUs (Intel Xeon).", "Together these used 22 vCPU-hours."]}}